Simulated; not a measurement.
{"formula": "K2HgSnS4", "space_group": "C2", "property": "relaxed structure and formation energy", "method": {"name": "r²SCAN+rVV10", "program": "dft"}, "notes": ["The values with spin–orbit coupling rest on a further run, with no atom moved. All the others leave it out.", "The hull is built from a list of measured and predicted phases of these elements, in the same method. Most of those were relaxed by a learned potential and then loosely by DFT, which in a few left the potential's cell as it was.", "A label such as K1 counts that element's sites, in the structure's order.", "Our list of phases has no other structure of this formula, so none was compared.", "The gap in r²SCAN+rVV10 is typically 20 to 30% too narrow, by our tests."], "caution": "Some of these results are doubtful; see the notes after them.", "structure": {"cell": {"a": 10.028, "b": 8.084, "c": 7.061, "beta": 131.51}, "sites": [["K", "2a", 0, 0, 0], ["K", "2b", 0, 0.8764, 0.5], ["Hg", "2a", 0, 0.5371, 0], ["Sn", "2b", 0, 0.3649, 0.5], ["S", "4c", 0.1685, 0.5462, 0.4454], ["S", "4c", 0.2023, 0.2273, 0.8935]], "relaxed_in": "r²SCAN+rVV10", "before_relaxation": {"source": "a calculated one from the Alexandria database", "space_group": "C2", "cell": {"a": 9.851, "b": 8.895, "c": 7.234, "beta": 131.65}, "sites": [["K", "2a", 0, 0, 0], ["K", "2b", 0, 0.7892, 0.5], ["Hg", "2a", 0, 0.5253, 0], ["Sn", "2b", 0, 0.3121, 0.5], ["S", "4c", 0.1732, 0.473, 0.4438], ["S", "4c", 0.22, 0.1927, 0.8961]]}}, "values": {"formation_energy_eV_per_atom": -0.893, "energy_above_hull_meV_per_atom": 0, "cohesive_energy_eV_per_atom": 3.19, "band_gap_eV": 2.15, "gap_is_direct": false, "least_direct_gap_eV": 2.44, "density_g_per_cm3": 4.07, "volume_Å3_per_atom": 26.79, "magnetic_order": "none", "formation_energy_with_spin_orbit_eV_per_atom": -0.893, "band_gap_with_spin_orbit_eV": 2.14, "least_direct_gap_with_spin_orbit_eV": 2.44, "dimensions_of_bonding": 3, "is_polar": true, "nearest_neighbours_Å": {"Sn–S": 2.37, "Hg–S": 2.39, "K–S": 3.04}, "neighbours": {"K1": "6 S (2 at 3.04, 2 at 3.17 and 2 at 3.37 Å)", "K2": "8 S at 3.32 to 3.52 Å [KS₈ triangular dodecahedron]", "Hg": "4 S (2 at 2.39 and 2 at 2.98 Å, the nearest two 176° apart) [HgS₄, with angles of 86, 92, 118 and 176°]", "Sn": "4 S (2 at 2.37 and 2 at 2.45 Å) [SnS₄ tetrahedron, angles 104 to 124°]", "S1": "1 Hg at 2.39 Å, 1 Sn at 2.45 Å (Hg–S–Sn 103°) and 3 K (1 at 3.04, 1 at 3.32 and 1 at 3.37 Å)", "S2": "1 Sn at 2.37 Å, 1 Hg at 2.98 Å and 4 K at 3.17 to 3.52 Å"}, "shortest_distances_of_other_pairs_Å": {"K–K": 3.67, "K–Hg": 3.74, "Hg–Sn": 3.8, "K–Sn": 3.92}, "lowest_mixture_of_other_formulas": [{"formula": "K2Hg3S4", "space_group": "Pbcn", "share_of_atoms": 0.375, "formation_energy_eV_per_atom": -0.7, "structure_is_from": "the Materials Project"}, {"formula": "K2Sn2S5", "space_group": "C2/c", "share_of_atoms": 0.375, "formation_energy_eV_per_atom": -0.933, "structure_is_from": "the Materials Project"}, {"formula": "K2SnS3", "space_group": "P-1", "share_of_atoms": 0.25, "formation_energy_eV_per_atom": -1.102, "structure_is_from": "the Materials Project"}], "energy_above_that_mixture_meV_per_atom": -5}, "notes_on_the_results": {"notes": ["DFT reaches this structure both by itself and after a learned potential has taken the relaxation's first steps. No distortion of lower symmetry was looked for, except any that an order of spins or orbitals brings, so the crystal may be unstable against one.", "The crystal's relaxation moved far from the starting structure.", "Through its 4 S, Hg shares corners with 4 Sn. Through its 4 S, Sn shares corners with 4 Hg. That count leaves out K.", "The formation energy is relative to bcc K, solid Hg, grey Sn and orthorhombic S₈.", "No moments survive from a start with parallel spins.", "The band gap is indirect, from the zone-boundary point k = (0, 1, 0) to Γ. The least direct gap lies at Γ. Here k is in the reciprocal axes of the conventional cell."], "on_the_method": {"known_error": "On compounds with a large volume per atom in our tests, it missed measured formation enthalpies by 0.06 eV per atom and volumes by 1.7% on average. Its competing phases and elements may have used any of our builds. Put on one zero, their energies agreed within 0.13 meV per atom in nine of ten, but about one magnetic run in fifty ended in another state."}}, "run_times": {"relaxation_and_ground_state": ["The learned potential PET-MAD, first guess at the structure, which DFT may not use (8 atoms): 12 s on 4 vCPUs (AMD EPYC).", "r²SCAN+rVV10 single point, 4 runs (8 atoms): from 9 s (180 k-points) to 24 s (45 k-points, spin-polarised) on 4 vCPUs, summing to 68 s.", "r²SCAN+rVV10 relaxation, 3 runs (8 atoms): from 11 s (3×3×3 k-mesh, 8 steps) to 15 s (45 k-points, 8 steps) on 4 vCPUs, summing to 40 s.", "r²SCAN+rVV10 single point with band energies (8 atoms, 45 k-points, bands at 78 k-points): 16 s on 16 vCPUs (Intel Xeon).", "r²SCAN+rVV10 single point with band energies (8 atoms, 45 k-points, bands at 10 k-points): 15 s on 4 vCPUs (Intel Xeon).", "r²SCAN+rVV10+SOC single point with band energies (8 atoms, 3×3×3 k-mesh, bands at 11 k-points): 12 s on 16 vCPUs (Intel Xeon).", "Together these used 16 vCPU-minutes."]}}